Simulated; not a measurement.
{"formula": "C6H3Ag2ClO4S", "space_group": "P2_1/c", "property": "electric field gradients and quadrupole couplings", "method": {"name": "r²SCAN+rVV10", "program": "dft", "known_error": "In our tests on 74 crystals, 83 quadrupole couplings of various elements lay typically 10% from the measured ones, and within 25% four times in five, though small ones can be far off."}, "notes": ["The gradients are for atoms at rest. Vzz is the tensor's principal value of largest size. A coupling is the size of eQVzz/h, for the isotope's tabulated quadrupole moment Q (Stone, IAEA, INDC(NDS)-0833, 2021). A site's number counts its element's sites in the structure's order.", "Our tests had no ²H. Where water or a CH₃, NH₃ or NH₄ group turns, a measured coupling is an average, and can be far smaller.", "The remaining notes are on the crystal's structure and ground state.", "r²SCAN+rVV10 puts Cu's and Ag's filled d levels too high, so such a compound's gap is typically 0.6 to 1.1 eV too narrow, and can close."], "caution": "Some of these results are doubtful; see the notes after them.", "structure": {"cell": {"a": 11.687, "b": 11.706, "c": 5.98, "beta": 92.59}, "sites": [["Ag", "4e", 0.0299, 0.1398, 0.2843], ["Ag", "4e", 0.1469, 0.6495, 0.6175], ["H", "4e", 0.3108, 0.7294, 0.9182], ["H", "4e", 0.3065, 0.1892, 0.5259], ["H", "4e", 0.4364, 0.6058, 0.6983], ["C", "4e", 0.2304, 0.5914, 0.0892], ["C", "4e", 0.2336, 0.0289, 0.6176], ["C", "4e", 0.3054, 0.637, 0.9323], ["C", "4e", 0.3073, 0.098, 0.5005], ["C", "4e", 0.3773, 0.0492, 0.3469], ["C", "4e", 0.3782, 0.5681, 0.8134], ["O", "4e", 0.0216, 0.076, 0.6953], ["O", "4e", 0.1526, 0.0468, 0.0195], ["O", "4e", 0.1646, 0.6586, 0.2035], ["O", "4e", 0.1672, 0.2184, 0.7912], ["S", "4e", 0.1386, 0.0973, 0.7943], ["Cl", "4e", 0.4616, 0.1377, 0.1887]], "relaxed_in": "r²SCAN+rVV10", "starting_structure": "a measured one from the Crystallography Open Database"}, "values": {"sites": {"Ag1": {"Vzz_1e21_V_per_m2": 8.64, "asymmetry": 0.92}, "Ag2": {"Vzz_1e21_V_per_m2": -9.23, "asymmetry": 0.63}, "H1": {"Vzz_1e21_V_per_m2": 2.82, "asymmetry": 0.09, "isotope": "2H", "quadrupole_coupling_size_MHz": 0.195, "highest_NQR_line_MHz": 0.15}, "H2": {"Vzz_1e21_V_per_m2": 2.82, "asymmetry": 0.07, "isotope": "2H", "quadrupole_coupling_size_MHz": 0.195, "highest_NQR_line_MHz": 0.15}, "H3": {"Vzz_1e21_V_per_m2": 2.85, "asymmetry": 0.06, "isotope": "2H", "quadrupole_coupling_size_MHz": 0.197, "highest_NQR_line_MHz": 0.151}, "C1": {"Vzz_1e21_V_per_m2": -2.69, "asymmetry": 0.72}, "C2": {"Vzz_1e21_V_per_m2": 1.64, "asymmetry": 0.93}, "C3": {"Vzz_1e21_V_per_m2": 1.95, "asymmetry": 0.27}, "C4": {"Vzz_1e21_V_per_m2": 3.16, "asymmetry": 0.4}, "C5": {"Vzz_1e21_V_per_m2": 3.42, "asymmetry": 0.78}, "C6": {"Vzz_1e21_V_per_m2": 3.05, "asymmetry": 0.13}, "O1": {"Vzz_1e21_V_per_m2": 12.2, "asymmetry": 0.18, "isotope": "17O", "quadrupole_coupling_size_MHz": 7.57, "highest_NQR_line_MHz": 2.26}, "O2": {"Vzz_1e21_V_per_m2": 12.6, "asymmetry": 0.33, "isotope": "17O", "quadrupole_coupling_size_MHz": 7.78, "highest_NQR_line_MHz": 2.29}, "O3": {"Vzz_1e21_V_per_m2": 13.7, "asymmetry": 0.47, "isotope": "17O", "quadrupole_coupling_size_MHz": 8.48, "highest_NQR_line_MHz": 2.45}, "O4": {"Vzz_1e21_V_per_m2": 12.4, "asymmetry": 0.28, "isotope": "17O", "quadrupole_coupling_size_MHz": 7.66, "highest_NQR_line_MHz": 2.26}, "S": {"Vzz_1e21_V_per_m2": -2.25, "asymmetry": 0.68, "isotope": "33S", "quadrupole_coupling_size_MHz": 3.78, "highest_NQR_line_MHz": 2.03}, "Cl": {"Vzz_1e21_V_per_m2": 35.2, "asymmetry": 0.08, "Vzz_axis": "towards a neighbouring C", "isotope": "35Cl", "quadrupole_coupling_size_MHz": 69.5, "highest_NQR_line_MHz": 34.8}}}, "ground_state": {"method": "r²SCAN+rVV10", "program": "dft", "energy_above_hull_meV_per_atom": 324, "magnetic_order": "none"}, "notes_on_the_results": {"notes": ["Among the atoms of Cl, Vzz lies along 2 different directions.", "By Löwdin's projections, Cl's p orbital along the axis of Vzz holds 1.28 electrons, and the two across it 1.94 each on average. These counts move charge from anions to cations, so they compare only between sites with like neighbours, and to about 0.03 electron. In our tests such counts followed large changes of a gradient, but not always those of about 10%.", "Where the asymmetry is near 1, Vzz's sign and axis say little."]}, "run_times": {"this_property": ["r²SCAN+rVV10 single point with electric field gradients (68 atoms, 60 k-points): 35 s on 16 vCPUs (AMD EPYC).", "r²SCAN+rVV10 single point (68 atoms, 60 k-points): 79 s on 16 vCPUs (AMD EPYC).", "Together these used 30 vCPU-minutes."]}}